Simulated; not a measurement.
{"formula": "RbPbGaTe3", "space_group": "Cmcm", "property": "relaxed structure and formation energy", "method": {"name": "r²SCAN+rVV10", "program": "dft"}, "notes": ["A learned potential took the relaxation's first steps, and DFT finished it. No distortion of lower symmetry was looked for, except any that an order of spins or orbitals brings, so the crystal may be unstable against one.", "The values with spin–orbit coupling rest on a further run, with no atom moved. All the others leave it out. In our tests on four compounds of Pb, formation energies lay 0.12 eV per atom below measured enthalpies on average without the coupling, and 0.03 below with it.", "The hull is built from a list of measured and predicted phases of these elements, in the same method. Most of those were relaxed by a learned potential and then loosely by DFT, which in a few left the potential's cell as it was.", "Without spin–orbit coupling, which lowers free atoms of Tl, Pb, Bi and Po, the cohesive energy is too high.", "A label such as Te1 counts that element's sites, in the structure's order.", "The formation energy is relative to bcc Rb, fcc Pb, α-Ga and trigonal Te.", "Our list of phases has no other structure of this formula, so none was compared.", "Its two gaps alone don't show whether spin–orbit coupling has inverted the bands.", "Without spin–orbit coupling, the gap in r²SCAN+rVV10 of a compound of Pb, Bi or Po can be far wider than the real one, as it is in PbTe and Bi₂Te₃.", "With spin–orbit coupling a gap in r²SCAN+rVV10 is usually too narrow, unless the bands are inverted, so it needn't be nearer the real one than the gap without."], "caution": "Some of these results are doubtful; see the notes after them.", "structure": {"cell": {"a": 4.455, "b": 15.937, "c": 12.18}, "sites": [["Rb", "4c", 0, 0.2612, 0.25], ["Pb", "4a", 0, 0, 0], ["Ga", "4c", 0, 0.5505, 0.25], ["Te", "4c", 0, 0.9452, 0.25], ["Te", "8f", 0, 0.3632, 0.5693]], "relaxed_in": "r²SCAN+rVV10", "before_relaxation": {"source": "a calculated one from the Open Quantum Materials Database", "space_group": "Cmcm", "cell": {"a": 4.509, "b": 16.38, "c": 12.384}, "sites": [["Rb", "4c", 0, 0.2601, 0.25], ["Pb", "4a", 0, 0, 0], ["Ga", "4c", 0, 0.55, 0.25], ["Te", "4c", 0, 0.9459, 0.25], ["Te", "8f", 0, 0.3655, 0.57]]}}, "values": {"formation_energy_eV_per_atom": -0.696, "energy_above_hull_meV_per_atom": 33, "cohesive_energy_eV_per_atom": 3.11, "band_gap_eV": 0.32, "gap_is_direct": false, "least_direct_gap_eV": 0.71, "density_g_per_cm3": 5.72, "volume_Å3_per_atom": 36.03, "magnetic_order": "none", "formation_energy_with_spin_orbit_eV_per_atom": -0.659, "band_gap_with_spin_orbit_eV": 0.18, "least_direct_gap_with_spin_orbit_eV": 0.44, "dimensions_of_bonding": 3, "is_polar": false, "nearest_neighbours_Å": {"Ga–Te": 2.6, "Pb–Te": 3.17, "Rb–Te": 3.68}, "neighbours": {"Rb": "8 Te (2 at 3.68, 4 at 3.71 and 2 at 4.22 Å) and 2 Ga at 4.03 Å [1 more Te at 5.04 Å]", "Pb": "6 Te (2 at 3.17 and 4 at 3.23 Å) [PbTe₆ octahedron, angles 86 to 94°]", "Ga": "4 Te (2 at 2.60 and 2 at 2.79 Å) [GaTe₄ tetrahedron, angles 106 to 116°]", "Te1": "2 Ga at 2.79 Å (106° apart), 2 Pb at 3.17 Å and 2 Rb at 3.68 Å", "Te2": "1 Ga at 2.60 Å, 2 Pb at 3.23 Å and 3 Rb (2 at 3.71 and 1 at 4.22 Å)"}, "shortest_distances_of_other_pairs_Å": {"Pb–Ga": 3.86}, "lowest_mixture_of_other_formulas": [{"formula": "RbGaTe2", "space_group": "C2/c", "share_of_atoms": 0.667, "formation_energy_eV_per_atom": -0.849, "structure_is_from": "Alexandria"}, {"formula": "PbTe", "space_group": "Fm-3m", "share_of_atoms": 0.333, "formation_energy_eV_per_atom": -0.489, "structure_is_from": "the Materials Project"}], "energy_above_that_mixture_meV_per_atom": 33}, "notes_on_the_results": {"notes": ["With a gap as narrow as this crystal's, r²SCAN+rVV10 can put the wrong valley lowest, as it does in Ge.", "Through its 6 Te, Pb shares edges with 2 Pb and 4 Ga, and corners with 2 Pb (Pb–Te–Pb 148°). Through its 4 Te, Ga shares edges with 4 Pb, and corners with 2 Ga (Ga–Te–Ga 106°). That count leaves out Rb.", "No moments survive from a start with parallel spins.", "The band gap is indirect, from a point near k = (0.19, 0, 0) to the zone-boundary point k = (0, 1, 0). The least direct gap lies at the zone-boundary point k = (0, 1, 0). Here k is in the reciprocal axes of the conventional cell."], "on_the_method": {"known_error": "On compounds with a large volume per atom in our tests, it missed measured formation enthalpies by 0.06 eV per atom and volumes by 1.7% on average. Its competing phases and elements may have used any of our builds. Put on one zero, their energies agreed within 0.13 meV per atom in nine of ten, but about one magnetic run in fifty ended in another state."}}, "run_times": {"relaxation_and_ground_state": ["The learned potential PET-MAD, first guess at the structure, which DFT may not use (12 atoms): 9 s on 4 vCPUs (Intel Xeon).", "r²SCAN+rVV10 single point, 4 runs (12 atoms, 24 k-points): from 12 s (light settings) to 21 s (spin-polarised, light settings) on 4 vCPUs (Intel Xeon), summing to 65 s.", "r²SCAN+rVV10 relaxation, 2 runs (12 atoms): 18 s (96 k-points, 4 steps) and 81 s (81 k-points, 8 steps) on 16 vCPUs (Intel Xeon).", "r²SCAN+rVV10 single point with band energies, 2 runs (12 atoms, 81 k-points): 12 s (bands at 32 k-points) and 29 s (bands at 83 k-points) on 16 vCPUs (Intel Xeon).", "r²SCAN+rVV10 single point with band energies, 2 runs (12 atoms, 81 k-points, bands at 7 k-points): 26 s each on 4 vCPUs (Intel Xeon).", "r²SCAN+rVV10+SOC single point with band energies, 2 runs (12 atoms, 24 k-points): 24 s (bands at 12 k-points) and 25 s (with a search for the band edges over many further k-points) on 16 vCPUs (Intel Xeon).", "Together these used 59 vCPU-minutes."]}}